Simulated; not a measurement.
{"formula": "Ti2NbPt3", "space_group": "Imma", "property": "plasma frequency and Fermi velocity", "method": {"name": "r²SCAN", "program": "The DFT code and BoltzTraP2 26.3.1", "known_error": "In our tests on 28 metals, its plasma frequencies missed the measured ones by 13% in the median and were mostly too high, most of all in the magnets Fe and FeSn, at 1.7 and 2.6 times the measured."}, "notes": ["BoltzTraP2 interpolated the bands from 1258 irreducible k-points. The sums over the Fermi surface are at 300 K, without spin–orbit coupling. The plasma frequency is Drude's, unscreened. All electrons are taken to have one mean free path λ, which isn't calculated. Correlations that make electrons heavier are left out.", "These are the figures of the magnetic order that is given, and can change much with that order.", "The remaining notes are on the crystal's structure and ground state.", "r²SCAN can give a metal moments that are too large, or that the real one lacks, and can choose the wrong order."], "caution": "The crystal's structure or ground state is in some doubt; see the notes after the results.", "values": {"plasma_frequency_eV": 4.78, "rms_fermi_velocity_1e5_m_per_s": 4.52, "resistivity_times_mean_free_path_1e-16_ohm_m2": 10.7, "lowest_plasma_frequency_eV": 4.08, "highest_plasma_frequency_eV": 5.59, "resistivity_times_mean_free_path_along_best_axis_1e-16_ohm_m2": 8.12, "resistivity_times_mean_free_path_along_worst_axis_1e-16_ohm_m2": 14.2, "spin_polarisation_of_current_percent": 8}, "structure": {"cell": {"a": 3.974, "b": 7.925, "c": 11.9}, "sites": [["Ti", "4e", 0, 0.25, 0.165], ["Ti", "4e", 0, 0.25, 0.5056], ["Nb", "4e", 0, 0.25, 0.8291], ["Pt", "4a", 0, 0, 0], ["Pt", "8h", 0, 0.0083, 0.3342]], "relaxed_in": "r²SCAN", "starting_structure": "a calculated one from the Alexandria database"}, "ground_state": {"method": "r²SCAN", "program": "dft", "energy_above_hull_meV_per_atom": 21, "magnetic_order": "ferromagnetic", "kind_of_order_is_decided_in_this_method": false}, "notes_on_the_results": {"notes": ["The plasma frequency is 5.59 eV along b, 4.54 along a and 4.08 along c, with a root mean square of 4.78.", "The resistivity times λ is 8.12 × 10⁻¹⁶ Ω m² along b, 11.6 along a and 14.2 along c, with a harmonic mean of 10.7.", "The mean plasma frequency is 3.51 eV for the majority spin and 3.23 eV for the minority spin, which add in squares. In these sums the two spins have 0.36 and 0.31 states per eV and atom, with root-mean-square velocities of 4.51 and 4.53 × 10⁵ m/s. With one relaxation time, the current's spin polarisation is 8%, in favour of the majority spin.", "The remaining notes are on the crystal's structure and ground state.", "The magnetic order is undecided, since the lowest states are too close to rank with confidence."]}, "run_times": {"this_property": ["r²SCAN single point with band energies, 9 runs (12 atoms, 540 k-points, spin-polarised): from 31 s (bands at 76 k-points) to 79 s (bands at 419 k-points) on 16 vCPUs, summing to 8.1 min.", "BoltzTraP2, band interpolation and Boltzmann transport, 4 runs (12 atoms, 17 bands): from 11 s (76 irreducible k-points) to 18 s (1,258 irreducible k-points) on 4 vCPUs (AMD EPYC), summing to 53 s.", "Together these used 2.2 vCPU-hours."]}}